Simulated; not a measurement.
{"formula": "TlHg2UI6", "space_group": "R-3", "property": "effective masses", "method": {"name": "r²SCAN+U without spin–orbit coupling or phonons, as the bare bands' conductivity masses, averaged over each edge's carriers at 300 K", "program": "The DFT code and BoltzTraP2 26.3.1"}, "notes": ["A carrier's mass is the harmonic mean over directions.", "The distance to the next band is the least at one k-point, among the states within 0.1 eV of the edge.", "The masses are averaged over magnetic domains.", "The moments are held in their order, which a real crystal may have lost at 300 K. Another order, even of nearly the same energy, can halve or double a heavy mass.", "These masses can depend strongly on the U, and with the same U two codes differed by a quarter in one of our tests. Real carriers in such a crystal may hop as small polarons, which are left out.", "In reality an actinide's 5f bands are much changed by spin–orbit coupling and by correlation, which are left out, so the figures for any edge that is made of them are only a rough guide.", "The remaining notes are on the crystal's structure and ground state.", "The ground state's moments on uranium are the spins alone, without the orbital moments that spin–orbit coupling brings. The real moments on uranium, and their order, may be quite different, or they may vanish.", "In our tests on UO₂, CeO₂ and CeF₃, the gap in r²SCAN+U was about 1 to 3 eV too narrow (against the measured gaps in Chen and Kaltsoyannis, J. Phys. Chem. C 126, 11426, 2022; Lukens et al., Chemical Science, 2023; and Itoh et al., Journal of Luminescence, 2009).", "r²SCAN+U can choose the wrong magnetic order, or give one to a crystal that really has none."], "caution": "Some of these results are doubtful; see the notes after them.", "values": {"electron_mass_mₑ": 3.8, "electron_masses_by_direction_mₑ": {"in the ab plane": 3.5, "along c": 4.3}, "electron_density_of_states_mass_mₑ": 3.5, "effective_density_of_conduction_states_at_300_K_per_cm3": 1.7e+20, "distance_to_the_next_conduction_band_of_its_spin_eV": 0.01, "hole_mass_mₑ": 4.7, "hole_masses_by_direction_mₑ": {"in the ab plane": 4.2, "along c": 6.0}, "hole_density_of_states_mass_mₑ": 5.4, "effective_density_of_valence_states_at_300_K_per_cm3": 3.1e+20, "distance_to_the_next_valence_band_of_its_spin_eV": 0.0}, "structure": {"cell": {"a": 9.453, "c": 17.465}, "sites": [["Tl", "3a", 0, 0, 0], ["Hg", "6c", 0, 0, 0.1964], ["U", "3b", 0, 0, 0.5], ["I", "18f", 0.0325, 0.2702, 0.5954]], "relaxed_in": "r²SCAN+U (U = 1 eV on uranium)", "starting_structure": "a calculated one from the Alexandria database"}, "ground_state": {"method": "r²SCAN+U", "program": "dft", "energy_above_hull_meV_per_atom": 175, "magnetic_order": "antiferromagnetic"}, "notes_on_the_results": {"notes": ["The magnetic cell is twice as large as the crystal's primitive cell. That folds the bands, so the next band can be the same one, brought from another wavevector.", "The remaining notes are on the crystal's structure and ground state.", "The ground state's band edges weren't searched for again with spin–orbit coupling, so its gap with that may be too wide."], "on_the_method": {"known_error": "We have no test on magnets or on bands as narrow as its electrons' and holes', whose masses depend strongly on the functional and the U, and whose real carriers often hop as small polarons."}}, "run_times": {"this_property": ["r²SCAN+U single point with band energies, 6 runs (20 atoms, 40 k-points, spin-polarised): from 1.8 min (bands at 1 k-point) to 19 min (bands at 277 k-points) on 16 vCPUs (Intel Xeon), summing to 65 min.", "BoltzTraP2, band interpolation and Boltzmann transport (20 atoms, 24 bands, 543 irreducible k-points): 8 s on 4 vCPUs (AMD EPYC).", "Together these used 17 vCPU-hours."]}}